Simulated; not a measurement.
{"formula": "Zr4NbFe5", "space_group": "P4/mmm", "property": "magnetic moments under pressure", "method": {"name": "r²SCAN, from cells of slightly less and more volume with the shape and atoms relaxed, at 0 K", "program": "dft", "known_error": "In our tests of r²SCAN on three strongly magnetic metals, the net moment's fall with pressure was within 12% of the measured one in two of them, but three times too small in YFe₂, and in 29 crystals whose d ln m/d ln V was 1 or more, another meta-GGA found no magnetic order in half, and typically differed by a factor of two in the rest."}, "notes": ["The remaining notes are on the crystal's structure and ground state.", "r²SCAN puts the magnetic metals Cr, Fe and Co too low in energy beside many of their compounds, so one that has been made can seem unstable, most of all where that element is among its competing phases.", "r²SCAN can give a metal moments that are too large, or that the real one lacks, and can choose the wrong order."], "caution": "The crystal's structure or ground state is in some doubt; see the notes after the results.", "values": {"log_moment_slope_with_log_volume": 2.47, "hydrostatic_bulk_modulus_GPa": 141}, "structure": {"cell": {"a": 3.147, "c": 15.964}, "sites": [["Zr", "2g", 0, 0, 0.1982], ["Zr", "2g", 0, 0, 0.3993], ["Nb", "1a", 0, 0, 0], ["Fe", "1d", 0.5, 0.5, 0.5], ["Fe", "2h", 0.5, 0.5, 0.0916], ["Fe", "2h", 0.5, 0.5, 0.2975]], "relaxed_in": "r²SCAN", "starting_structure": "a guess, made by putting other elements into a known structure and scaling its cell"}, "ground_state": {"method": "r²SCAN", "program": "dft", "energy_above_hull_meV_per_atom": 138, "magnetic_order": "antiferromagnetic"}, "notes_on_the_results": {"notes": ["With 2% less and more volume (steps of 0.02 in ln V), and the shape and atoms relaxed, in the same magnetic order, the pressure changes by +2.96 and −2.66 GPa, which is a bulk modulus of 141 GPa. Each 1% of volume changes a by 0.33% and c by 0.34%.", "The integral of the spin density's size, which is 0.94 μB per atom, changes by −4.72% when squeezed and by +5.14% when stretched, so d ln m/d ln V is 2.47.", "The remaining notes are on the crystal's structure and ground state.", "In its magnetic order, a distortion strains the crystal by up to 1.0%, which is averaged out in the structure that is given."]}, "run_times": {"this_property": ["r²SCAN relaxation in a fixed cell, 6 runs (20 atoms, 312 k-points, spin-polarised): from 1.8 min (3 steps) to 3.3 min (2 steps) on 16 vCPUs, summing to 15 min."]}}